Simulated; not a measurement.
{"formula": "Tl4SIF", "space_group": "P2_1/m", "property": "orbital make-up of the electronic states", "method": {"name": "r²SCAN+rVV10, with Löwdin's projections of the states", "program": "our DFT code", "known_error": "In our tests on 61 crystals, our DFT code and VASP agreed within 0.05 eV on a centre and 1 point on a share nine times in ten, but another choice of orbitals often changes a share by 10 to 60% of itself, and typically moves a centre by 0.1 eV, or by 0.3 for an early metal's d and 0.7 for a metal's p."}, "notes": ["Our DFT code projects the states on free atoms' orbitals, made orthogonal by Löwdin's method, and our own script averages over energy, so counts and shares are approximate.", "A shell's centre is the mean energy of the middle 80% of its filled states, over all its element's atoms, and its marks are the means around their 10% and 90% points. Its count includes its share of the bonds, so a formally empty shell has one too.", "What a shell has below the lowest energy that is counted, as in the 2s bands of N, O and F, is left out, so its count can be short.", "Energies are from the valence-band top, and states are counted down to −12 eV, or −17 for Tl 6s. A shell may have gaps between its marks, so its centre is a mean and needn't be a level. Weight in a distant band can pull a mark far out, and the centre too.", "The shares of the highest filled and the lowest empty state are means over any states that are degenerate with them. Those within 0.3 eV can differ, since a flatter band nearby can outweigh that state.", "The rest of the states lies in shells that aren't named, such as most elements' outer s, or in no orbital, as between the atoms.", "These states are calculated without spin–orbit coupling, which would split I 5p and Tl 6p.", "The remaining notes are on the crystal's structure and ground state.", "Without spin–orbit coupling, the gap in r²SCAN+rVV10 of a halide of Tl or Pb is typically about 10% too narrow.", "With spin–orbit coupling a gap in r²SCAN+rVV10 is usually too narrow, so it needn't be nearer the real one than the gap without."], "values": {"filled_shells": {"Tl 6s": {"electrons_per_atom": 1.8, "centre_eV": -4.56, "lower_mark_eV": -6.6, "upper_mark_eV": -1.2}, "Tl 6p": {"electrons_per_atom": 0.8, "centre_eV": -3.27, "lower_mark_eV": -6.8, "upper_mark_eV": -1.0}, "S 3p": {"electrons_per_atom": 4.6, "centre_eV": -1.74, "lower_mark_eV": -5.0, "upper_mark_eV": -0.6}, "I 5p": {"electrons_per_atom": 5.2, "centre_eV": -2.13, "lower_mark_eV": -4.0, "upper_mark_eV": -1.1}, "F 2p": {"electrons_per_atom": 5.6, "centre_eV": -4.66, "lower_mark_eV": -6.3, "upper_mark_eV": -3.1}}, "shares_within_0.3_eV_of_the_valence_band_top_percent": {"S 3p": 47, "Tl 6s": 27, "Tl 6p": 12, "I 5p": 12, "F 2p": 1, "the rest": 2}, "shares_within_0.3_eV_of_the_conduction_band_bottom_percent": {"Tl 6p": 78, "Tl 6s": 4, "I 5p": 3, "S 3p": 2, "F 2p": 1, "the rest": 11}, "shares_of_the_highest_filled_state_percent": {"S 3p": 48, "Tl 6s": 28, "I 5p": 13, "Tl 6p": 10, "the rest": 1}, "shares_of_the_lowest_empty_state_percent": {"Tl 6p": 84, "Tl 6s": 3, "I 5p": 1, "F 2p": 1, "S 3p": 1, "the rest": 10}}, "structure": {"cell": {"a": 6.426, "b": 6.881, "c": 9.698, "beta": 104.66}, "sites": [["Tl", "2e", 0.1354, 0.25, 0.0581], ["Tl", "2e", 0.7672, 0.25, 0.6151], ["Tl", "4f", 0.3838, 0.5091, 0.7766], ["S", "2e", 0.6872, 0.25, 0.9798], ["I", "2e", 0.1415, 0.25, 0.4197], ["F", "2e", 0.113, 0.25, 0.7953]], "relaxed_in": "r²SCAN+rVV10", "starting_structure": "a calculated one from the Alexandria database"}, "ground_state": {"method": "r²SCAN+rVV10", "program": "our DFT code", "energy_above_hull_meV_per_atom": 42, "magnetic_order": "none"}, "run_times": {"this_property": ["Our DFT code, r²SCAN+rVV10 single point with density of states (14 atoms, 48 k-points, 432-point k-mesh for the density of states): 46 s on 16 vCPUs (AMD EPYC)."]}}